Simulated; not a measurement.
{"formula": "GeTe2O6", "space_group": "C2/c", "property": "elastic stiffness", "method": {"name": "r²SCAN, from the stresses under strains of about 1% with the atoms relaxed, at 0 K", "program": "dft", "known_error": "In our tests of r²SCAN on semiconductors and insulators without moments, the bulk modulus was typically 6% from the measured one (167 crystals), and the shear modulus 4%, mostly too high (57)."}, "notes": ["The constants are the independent ones, in Voigt's notation, with x along a and y in the plane of a and b.", "The first three moduli are a polycrystal's, as Hill's means of Reuss's and Voigt's bounds, and they give the sound speeds and the Debye temperature. The hydrostatic bulk modulus is a single crystal's, in the limit of zero pressure. The minimum conductivity is Cahill's estimate of what vibrations alone would carry in the same solid fully disordered, at high temperature, and isn't the crystal's.", "An elastically stable crystal can still have unstable vibrations.", "The values leave out spin–orbit coupling.", "The remaining notes are on the crystal's structure and ground state.", "The gap in r²SCAN is typically 20 to 30% too narrow, by our tests."], "caution": "Some of these results are doubtful; see the notes after them.", "structure": {"cell": {"a": 10.451, "b": 9.842, "c": 9.033, "beta": 124.97}, "sites": [["Ge", "4e", 0, 0.1969, 0.25], ["Te", "8f", 0.1618, 0.4714, 0.5273], ["O", "8f", 0.0858, 0.4884, 0.6714], ["O", "8f", 0.0966, 0.2872, 0.4555], ["O", "8f", 0.1415, 0.1005, 0.2534]], "relaxed_in": "r²SCAN", "starting_structure": "a calculated one from the Alexandria database"}, "values": {"bulk_modulus_GPa": 13.3, "shear_modulus_GPa": 10.2, "young_modulus_GPa": 24.4, "poisson_ratio": 0.19, "elastically_stable": true, "elastic_constants_GPa": {"C11": 63.3, "C12": 24.8, "C13": 17.4, "C22": 15.9, "C23": -1.7, "C33": 35.5, "C44": 11.3, "C55": 23.6, "C66": 18.5, "C15": 24.0, "C25": 7.8, "C35": 7.1, "C46": 9.7}, "density_g_per_cm3": 3.7, "hydrostatic_bulk_modulus_GPa": 4.9, "bulk_modulus_bounds_GPa": [4.9, 21.7], "shear_modulus_bounds_GPa": [4.8, 15.6], "universal_anisotropy_index": 15, "bulk_over_shear_modulus": 1.3, "young_moduli_along_x_y_z_GPa": [10.2, 3.7, 18.8], "linear_compressibilities_along_x_y_z_per_TPa": [-86.6, 210, 81.8], "longitudinal_sound_speed_km_per_s": 2.7, "transverse_sound_speed_km_per_s": 1.66, "mean_sound_speed_km_per_s": 1.83, "debye_temperature_K": 198, "minimum_lattice_thermal_conductivity_W_per_m_K": 0.44}, "ground_state": {"method": "r²SCAN", "program": "dft", "energy_above_hull_meV_per_atom": 106, "magnetic_order": "none"}, "notes_on_the_results": {"notes": ["The crystal is so anisotropic that its polycrystal's moduli are only a rough guide.", "The remaining notes are on the crystal's structure and ground state.", "The crystal lies 106 meV per atom above another structure of this formula, a measured one (COD 2017124) in space group P2_1/c."]}, "run_times": {"this_property": ["r²SCAN relaxation in a fixed cell for the elastic constants, 9 runs (18 atoms, 60 k-points): from 11 s (6 steps) to 70 s (8 steps) on 16 vCPUs, summing to 5.2 min."]}}